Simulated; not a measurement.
{"formula": "CaNiTa2N4", "space_group": "Cmcm", "property": "Bader charges", "method": {"name": "r²SCAN, with Bader's analysis of the density", "program": "our DFT code", "known_error": "In our tests on over 100 crystals, our DFT code's and VASP's mean charges of an element differed by 0.01 e in the median, and by about 0.3 e at most, in perchlorates, where our DFT code's match a calculation with all the electrons."}, "notes": ["Sites are numbered by element in the order of the structure's list, and are given only where an element's atoms differ by 0.05 e or more.", "A Bader charge is not an oxidation state: in a salt it's usually smaller, and in an alloy it also counts how the atoms share the space.", "Our own script averages the atoms' charges, and gives any maximum of the density on a bond between two like atoms of a non-metal or metalloid to those atoms.", "Electrons between the atoms, as in an electride, count as an atom's unless the density has a maximum there.", "The values leave out spin–orbit coupling."], "structure": {"cell": {"a": 3.127, "b": 10.517, "c": 10.811}, "sites": [["Ca", "4c", 0, 0.1089, 0.25], ["Ni", "4c", 0, 0.8387, 0.25], ["Ta", "8f", 0, 0.3686, 0.0615], ["N", "4a", 0, 0, 0], ["N", "4c", 0, 0.4453, 0.25], ["N", "8f", 0, 0.2678, 0.6051]], "relaxed_in": "r²SCAN", "starting_structure": "a calculated one from the Alexandria database"}, "values": {"mean_charges_e": {"Ca": 1.48, "Ni": 0.42, "Ta": 2.39, "N": -1.67}, "charges_of_unlike_sites_e": {"N1": -1.76, "N2": -1.56, "N3": -1.67}, "mean_basin_volumes_Å3": {"Ca": 11.0, "Ni": 9.3, "Ta": 10.2, "N": 12.0}}, "ground_state": {"method": "r²SCAN", "program": "our DFT code", "energy_above_hull_meV_per_atom": 119, "magnetic_order": "none"}, "run_times": {"this_property": ["Our DFT code, r²SCAN single point with Bader charges (16 atoms, 576 k-points): 10 s on 16 vCPUs (AMD EPYC)."]}}